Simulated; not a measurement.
{"formula": "Y2AlF9", "space_group": "P-3m1", "property": "surface energy and band edges", "of": {"face": "(0 0 0 1)", "terminations": ["half a plane of F, with Al at 1.03 Å beneath it as cut", "half a plane of F, with Y at 1.18 Å beneath it as cut"]}, "method": {"name": "r²SCAN on a slab, with HSE06 for the band edges that are marked so", "program": "dft", "known_error": "In our tests on ten faces, ionisation energies were on average 0.4 eV off in HSE06 and 0.8 in r²SCAN, and up to 1.1 and 1.7 too low (MgO), and seven faces' affinities 0.3 and 0.4 eV off on average, and up to 0.9 and 1.2; the surface energy is untested."}, "notes": ["The band edges are the crystal's own, and leave out the face's states in the gap, which either side may hold.", "The cut leaves half of one plane on each side, and a face that ends in a whole plane can have very different values.", "The cut breaks 5.2 Al–F (1.81 Å) and 5.2 Y–F (2.19 Å) bonds per nm², for the two new faces together.", "The slab's two sides differ, so its energy and stress are their means, and any pair of numbers is in the order of the terminations.", "The slab is bare and stoichiometric. A learned potential (PET-OMat) chose its cut and starting positions, from which r²SCAN relaxed it, with its middle held. A reconstruction may have been missed.", "The remaining notes are on the crystal's structure and ground state.", "The gap of a halide in r²SCAN is typically 25 to 35% too narrow, by our tests."], "caution": "Some of these results are doubtful; see the notes after them.", "structure": {"cell": {"a": 5.77, "c": 7.152}, "sites": [["Y", "2d", "1/3", "2/3", 0.309], ["Al", "1a", 0, 0, 0], ["F", "3f", 0.5, 0, 0.5], ["F", "6i", 0.1487, 0.8513, 0.1445]], "relaxed_in": "r²SCAN", "starting_structure": "a calculated one, made by putting other elements into a structure from the Materials Project or the Crystallography Open Database and relaxing it with the learned potential PET-OMat", "slab": {"atoms": 72, "thickness_A": 21.5, "surface_cell": {"a": 5.77, "b": 9.99, "gamma": 90.0}}}, "values": {"mean_surface_energy_J_per_m2": 0.76, "ionisation_energy_eV": [11.45, 10.86], "electron_affinity_eV": [3.44, 2.84], "ionisation_energy_hse06_eV": [12.61, 12.05], "electron_affinity_hse06_eV": [3.23, 2.68], "filled_surface_states_above_valence_top_eV": 1.27, "empty_surface_states_below_conduction_bottom_eV": 0.1, "mean_tensile_surface_stress_averaged_over_directions_N_per_m": 0.4, "outer_atoms_move_out_from_slab_middle_A": [{"F": {"least": -1.94, "greatest": 0.29}}, {"F": {"least": -2.35, "greatest": 0.29}}]}, "ground_state": {"method": "r²SCAN", "program": "dft", "energy_above_hull_meV_per_atom": 73, "magnetic_order": "none"}, "notes_on_the_results": {"notes": ["Relaxing moves F atoms by up to 2.9 Å, so the values are of a face that has rearranged, and may no longer end as it was cut.", "The gap is wider than any in our tests, so the band edges may be off by more than in those.", "The remaining notes are on the crystal's structure and ground state.", "The crystal's relaxation began in space group P321 with 12 atoms in the primitive cell, and ended within 0.03 Å of the higher symmetry of space group P-3m1."]}, "run_times": {"this_property": ["The learned potential PET-OMat, first guess at the structure, which DFT may not use (12 atoms): 10 s on 4 vCPUs (Intel Xeon).", "The learned potential PET-OMat, screening and relaxations of candidate slabs, 3 runs (at most 128 atoms): from 98 s (1 face) to 19 min (12 faces) on 16 vCPUs (AMD EPYC), summing to 23 min.", "r²SCAN relaxation in a fixed cell, 6 runs (cell with vacuum): from 33 s (48 atoms, 6 k-points, 7 steps) to 1.7 min (72 atoms, 4 k-points, 16 steps) on 16 vCPUs (AMD EPYC), summing to 6.7 min.", "r²SCAN single point, 9 runs (cell with vacuum): from 15 s (36 atoms, 12 k-points) to 41 s (72 atoms, 12 k-points) on 16 vCPUs (AMD EPYC), summing to 4.1 min.", "r²SCAN single point, 3 runs: from 14 s (12 atoms, 60 k-points) to 27 s (24 atoms, 48 k-points) on 4 vCPUs (AMD EPYC), summing to 63 s.", "r²SCAN single point with band energies, 2 runs (12 k-points, cell with vacuum): 56 s (60 atoms, bands at 29 k-points) and 1.8 min (72 atoms, bands at 22 k-points) on 16 vCPUs (AMD EPYC).", "r²SCAN single point with band energies (12 atoms, 36 k-points, bands at 1 k-point): 7 s on 4 vCPUs (AMD EPYC).", "HSE06 single point with band energies (12 atoms, 36 k-points, bands at 1 k-point): 8 s on 16 vCPUs (AMD EPYC).", "HSE06 single point (48 atoms, 6 k-points, cell with vacuum): 84 s on 16 vCPUs (AMD EPYC).", "Together these used 10 vCPU-hours.", "These runs were for 4 cuts of its faces together."]}}